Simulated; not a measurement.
{"formula": "Sc2FeAuC", "space_group": "P4/mmm", "property": "plasma frequency and Fermi velocity", "method": {"name": "r²SCAN", "program": "The DFT code and BoltzTraP2 26.3.1", "known_error": "In our tests on 28 metals, its plasma frequencies missed the measured ones by 13% in the median and were mostly too high, most of all in the magnets Fe and FeSn, at 1.7 and 2.6 times the measured."}, "notes": ["BoltzTraP2 interpolated the bands from 320 irreducible k-points. The sums over the Fermi surface are at 300 K, without spin–orbit coupling. The plasma frequency is Drude's, unscreened. All electrons are taken to have one mean free path λ, which isn't calculated. Correlations that make electrons heavier are left out.", "These are the figures of the magnetic order that is given, and can change much with that order.", "The remaining notes are on the crystal's structure and ground state.", "r²SCAN can give a metal moments that are too large, or that the real one lacks, and can choose the wrong order."], "values": {"plasma_frequency_eV": 3.2, "rms_fermi_velocity_1e5_m_per_s": 4.67, "resistivity_times_mean_free_path_1e-16_ohm_m2": 24.2, "lowest_plasma_frequency_eV": 2.85, "highest_plasma_frequency_eV": 3.79, "resistivity_times_mean_free_path_along_best_axis_1e-16_ohm_m2": 18.6, "resistivity_times_mean_free_path_along_worst_axis_1e-16_ohm_m2": 28.5}, "structure": {"cell": {"a": 4.583, "c": 3.702}, "sites": [["Sc", "2e", 0, 0.5, 0.5], ["Fe", "1a", 0, 0, 0], ["Au", "1c", 0.5, 0.5, 0], ["C", "1b", 0, 0, 0.5]], "relaxed_in": "r²SCAN", "starting_structure": "a calculated one from the Open Quantum Materials Database"}, "ground_state": {"method": "r²SCAN", "program": "dft", "energy_above_hull_meV_per_atom": 0, "magnetic_order": "antiferromagnetic"}, "notes_on_the_results": {"notes": ["The plasma frequency is 2.85 eV in the ab plane and 3.79 along c, with a root mean square of 3.20. On their own k-mesh, these sums have 0.28 states per eV and atom at the Fermi level.", "The resistivity times λ is 28.5 × 10⁻¹⁶ Ω m² in the ab plane and 18.6 along c, with a harmonic mean of 24.2."]}, "run_times": {"this_property": ["r²SCAN single point with band energies, 5 runs (10 atoms, 576 k-points, spin-polarised): from 17 s (bands at 60 k-points) to 27 s (bands at 320 k-points) on 16 vCPUs (AMD EPYC), summing to 2.0 min.", "BoltzTraP2, band interpolation and Boltzmann transport, 3 runs (10 atoms, 12 bands): from 4 s (60 irreducible k-points) to 6 s (320 irreducible k-points) on 4 vCPUs (Intel Xeon), summing to 15 s.", "Together these used 32 vCPU-minutes."]}}